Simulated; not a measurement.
{"material": "amorphous Sn₅₃Zn₄₇ oxide", "family": "amorphous oxide semiconductors", "design": {"base": "Zn", "second": "Sn", "second_percent": 53, "third": null, "third_percent": 0, "fourth": null, "fourth_percent": 0}, "nominal_atomic_percent": {"O": 60.47, "Sn": 20.95, "Zn": 18.58}, "method": "The learned potential PET-MAD-S 1.6 cooled 6 melts of about 100 atoms (starting temperature 3100 to 3800 K) at 68 to 230 K/ps, with its pressure corrected to DFT's, to 45% of their starting temperature, and then to 300 K in a few ps. r²SCAN+rVV10 then relaxed each glass's atoms and volume at 0 K. Springs kept the hot anions from pairing. So fast a quench leaves more disorder than a real glass has, and the composition may really crystallise or unmix. VASP then calculated the cells in r²SCAN+rVV10 at one k-point, without spin. A cell counts as relaxed if no force is over 0.15 eV/Å. A learned potential proposes how the ions follow a strain or a field, and directions in which it slides are pinned. That can leave one cell's modulus a fifth too high. The moduli are Voigt's averages, an upper bound. Neighbours are counted within 1.32 times the cation's usual distance to its three nearest anions, and their means are over the cations. The mean bond length averages each kind of bond's median. The formation energy is from the elements' crystals and molecules, whose runs had their own cutoff and k-meshes, with no correction. The electrons' responses are plain r²SCAN's. The spectrum is of independent electrons on a finer mesh, with the empty bands raised by HSE06's shift. Tauc's line is fitted where α is 30,000 to 200,000 per cm, and no gap is given where it ends well below the cells' lowest transitions. The index is at 633 nm, from ε∞ in a finite field, with that spectrum's dispersion.", "check_against_measurements": {"summary": "Against measurements on dense films and bulk glasses of oxides and oxynitrides, this method's mean error, and its root-mean-square error in a change, were: density 1% low and 5% (45 cases); Young's modulus 18% low and 21% (29 cases); index 1% high and 3% (34 cases); dielectric constant κ 3% low and 37% (76 cases); Tauc gap 13% low and 23% (31 cases, and 1 with no value). Over amorphous materials of all sorts, they were 1% high and 2% for 50 bond lengths, and 1% high and 13% for 53 coordination numbers. No formation energy or thermal conductivity was compared.", "properties": {"density": {"bar": "met", "least_change_taken_as_resolved": "12%"}, "Young's modulus": {"bar": "missed, with an error in a change of 21% (23% among films), against a bar of 11% and 64% for predicting no change", "least_change_taken_as_resolved": "26%"}, "refractive index": {"bar": "missed, with an error in a change of 4.1% among films, against a bar of 3.5% and 19% for predicting no change", "least_change_taken_as_resolved": "7%"}, "dielectric constant κ": {"bar": "missed, with an error in a change of 37% (45% among films), against a bar of 15% and 90% for predicting no change", "least_change_taken_as_resolved": "57%"}, "mean bond length": {"bar": "missed, with an error in a change of 2.7% among films, against a bar of 2% and 22% for predicting no change", "least_change_taken_as_resolved": "4%"}, "mean coordination number": {"bar": "missed, with an error in a change of 13% (15% among films), against a bar of 10% and 69% for predicting no change", "least_change_taken_as_resolved": "17%"}}}, "density_g_per_cm3": {"mean": 6.201, "standard_error": 0.03, "cells": 6}, "youngs_modulus_gpa": {"mean": 109.543, "standard_error": 0.883, "cells": 6}, "static_dielectric_constant": {"mean": 14.836, "standard_error": 0.16, "cells": 4}, "mean_coordination": {"mean": 5.16, "standard_error": 0.036, "cells": 6}, "mean_bond_length_angstrom": {"mean": 2.037, "standard_error": 0.003, "cells": 6}, "formation_energy_ev_per_atom": {"mean": -1.686, "standard_error": 0.006, "cells": 6}, "reuss_lower_bound_on_youngs_modulus_gpa": 101.965, "neighbours": {"O": {"Sn": {"number": 1.989, "median_distance_angstrom": 2.057}, "Zn": {"number": 1.385, "median_distance_angstrom": 2.008}}, "Sn": {"O": {"number": 5.746, "median_distance_angstrom": 2.057}}, "Zn": {"O": {"number": 4.5, "median_distance_angstrom": 2.008}}}, "run_times": ["melt and quench on the learned potential PET-MAD-S 1.6, 6 runs (99 to 101 atoms): 5,002 to 11,891 s each on 4 vCPUs (AMD EPYC, Intel Xeon).", "r²SCAN+rVV10 relaxation in VASP, 6 runs (99 to 101 atoms): 692 to 1,777 s each on 16 vCPUs (AMD EPYC, Intel Xeon).", "r²SCAN response to a field in VASP, 4 runs (99 to 101 atoms): 1,557 to 2,090 s each on 16 vCPUs (Intel Xeon).", "r²SCAN+rVV10 force constants in VASP, 4 runs (99 to 101 atoms): 1,580 to 1,918 s each on 16 vCPUs (AMD EPYC, Intel Xeon).", "r²SCAN+rVV10 elastic constants in VASP, 6 runs (99 to 101 atoms): 2,300 to 3,432 s each on 16 vCPUs (AMD EPYC, Intel Xeon).", "HSE06 levels in VASP, 4 runs (99 to 101 atoms): 222 to 334 s each on 16 vCPUs (AMD EPYC, Intel Xeon).", "r²SCAN optical spectrum in VASP, 4 runs (99 to 101 atoms): 1,175 to 1,762 s each on 16 vCPUs (AMD EPYC, Intel Xeon)."]}